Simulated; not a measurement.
{"material": "amorphous SiO₂/largely crystalline HfO₂ with an oxide layer of 50% Ge and 50% La, at 3.6×10¹⁴ cations/cm²", "family": "thinner and thicker dipole layers between amorphous silica and largely crystalline hafnia", "design": {"dopant": "La", "codopant": "Ge", "share": 50, "cations": 4}, "added_cations_1e14_per_cm2": {"Ge": 1.81, "La": 1.81}, "method": "Learned potentials made this structure. NEP89 quenched the two films, and PET-MAD relaxed them, and then, with every mass set to 25 u, melted the middle of the stack at 5000 K, held it at 3200 K for 4.5 ps, cooled it to 1400 K in 9 ps and then to 100 K, and relaxed it. r²SCAN at 500 eV (PAW, Γ point, dipole correction) then relaxed it for up to 12 steps, towards 0.12 eV/Å. Atoms tagged 0 stayed where the potentials put them, and those tagged 2 moved as one body. The undoped stacks' and crystalline oxides' values were calculated beforehand in the DFT code, with the same PAW files. A threshold shift is the vacuum step of a blank, which is the same stack with a layer of HfO₂, less this stack's. The blank's layer has as many cations as this one. What HSE06 adds to the blank is taken from a blank with eight. No cell was tested for whether bonds still join the silica to the hafnia.", "check_against_measurements": "At this dose the method failed its check. With La, Al and Y, mean shifts from the blank were 0.165 V off, where predicting no shift gives 0.166, though the three came out in the measured order. From the stack with no layer, which wasn't the check's zero, they were 0.05 V off. The measured values were interpolated or scaled from other doses, and the other elements and quantities are unchecked at this one. No measured shift was compared for Ge. Measured with La alone, in other stacks: −55 mV for each 10¹⁴/cm² (Suarez-Segovia et al., IEEE Electron Device Letters), and −0.35 V from a cap of unknown dose (Sato et al., VLSI Symposium 2008).", "limits": "There is no silicon channel, gate metal or fixed charge, and the layer was put at the interface by hand. The potentials have no explicit long-range electrostatics. PET-MAD's energies favour large dipoles more than r²SCAN's do, so it probably exaggerates differences between layers. The slab's free faces can set its gap. The melt's height is fixed by an assumed volume for each oxide, which the added thickness mostly repeats.", "note": "This is one small glass. Its step scatters from glass to glass by 0.6 to 1.2 V, depending on the layer, so only the mean of many is a prediction. A state's shares are as the DFT code divides it among the atoms, and another division would give other shares.", "zero_of_the_shifts": "The blank only adds HfO₂ to HfO₂, which should shift nothing, yet its vacuum step lies 0.21 ± 0.05 V from that of the stack with no layer, for an unknown cause. So the zero of these shifts is unsure by about that much, and those from the blank were mostly more negative than the measured ones.", "threshold_shift_of_all_cells_V": {"mean": -0.225, "standard_error": 0.069, "cells": 127, "mean_from_the_stack_with_no_layer": -0.007}, "r2SCAN": {"vacuum_step_hafnia_less_silica_eV": -2.011, "slab_gap_eV": 3.242, "highest_filled_state_shares": {"O": 0.94, "Si": 0.06, "Hf": 0.0, "Ge": 0.0, "La": 0.0}, "lowest_empty_state_shares": {"O": 0.49, "Si": 0.03, "Hf": 0.32, "Ge": 0.12, "La": 0.05}, "threshold_shift_V": 0.656, "largest_force_left_eV_per_angstrom": 0.095, "dopants": {"Ge": {"effective_coordination_number": 3.94, "oxygen_bond_angstrom": 1.755, "share_of_its_oxygens_on_Si": 0.62, "share_of_its_oxygens_on_Hf": 0.62}, "La": {"effective_coordination_number": 4.26, "oxygen_bond_angstrom": 2.361, "share_of_its_oxygens_on_Si": 0.82, "share_of_its_oxygens_on_Hf": 0.55}}, "Si_O_Si_bridges": 40, "oxygens_on_one_Si": 18, "O_O_bonds": 0}, "structure_from_the_learned_potentials": {"cell_angstrom": [10.5, 10.5, 28.0], "elements": "O O O O O O Si Si O Si Si O Si Si O O O Si O O O O O Si O Si O O O O O O Si O O Si Si Si O Si O O O O Si O O O Si O O Si Si Si O Si O O O Si O Si O O O Si O O O Si O O O Hf O Hf O O Hf O O O O O Hf Hf O O O O O O Hf O Hf O O O O Hf O O O O O O Hf Hf Hf Hf O O Hf O O O Hf Hf O O O Hf O O O Hf Hf Hf O Hf O O O Hf Hf O O Hf O O O O O Hf Ge O O O O La La O Ge O O", "tags": "01001011010111000000111110000110010111011001010100001110001000111111111121122112221212221211211211112221111212112222212221212222212112111211211111111111111", "positions_angstrom": [[6.141, 8.973, 7.444], [7.753, 9.623, 13.469], [9.391, 1.949, 9.204], [10.166, 5.298, 6.398], [0.971, 7.612, 9.921], [6.963, 2.756, 8.556], [8.201, 3.329, 9.541], [8.653, 9.297, 12.146], [1.742, 6.793, 5.626], [4.063, 9.305, 10.776], [8.683, 5.002, 7.004], [7.185, 0.633, 15.614], [8.464, 3.259, 12.669], [6.828, 9.248, 17.822], [5.403, 3.307, 6.598], [3.148, 7.397, 7.802], [1.824, 9.548, 8.127], [3.17, 6.574, 6.398], [3.683, 3.306, 8.576], [4.172, 9.455, 9.193], [3.226, 0.057, 11.474], [10.054, 3.687, 12.829], [7.805, 8.12, 11.41], [3.342, 3.88, 10.086], [5.711, 6.676, 10.789], [0.199, 6.823, 6.148], [8.494, 9.266, 6.72], [4.538, 7.1, 5.67], [6.724, 8.22, 5.148], [2.7, 2.676, 10.969], [1.64, 1.284, 13.094], [7.877, 6.436, 6.782], [0.592, 8.653, 8.714], [2.487, 5.311, 10.075], [10.077, 9.801, 9.197], [9.027, 0.455, 9.666], [2.113, 6.784, 10.681], [2.322, 6.032, 13.628], [7.638, 0.006, 8.958], [6.3, 7.749, 11.845], [8.372, 9.942, 17.557], [3.407, 5.007, 6.65], [8.854, 4.558, 8.577], [1.831, 4.502, 13.731], [5.357, 8.448, 6.087], [7.346, 4.327, 13.108], [4.016, 9.436, 6.429], [3.97, 2.032, 13.289], [8.147, 7.855, 5.938], [7.968, 3.675, 6.318], [6.979, 1.038, 6.611], [7.304, 10.127, 7.432], [2.906, 1.557, 12.125], [5.861, 5.248, 10.044], [5.412, 9.122, 11.612], [4.506, 4.257, 7.565], [0.11, 7.644, 7.55], [5.345, 5.358, 8.478], [6.162, 7.247, 13.39], [3.329, 9.028, 7.877], [9.567, 7.525, 5.17], [6.842, 2.643, 6.946], [8.306, 2.745, 11.17], [8.833, 0.13, 11.258], [1.689, 6.558, 12.238], [7.839, 2.098, 15.422], [4.725, 4.29, 10.865], [8.421, 2.139, 13.914], [7.259, 4.619, 10.27], [0.411, 3.838, 14.155], [10.08, 8.734, 12.582], [3.212, 7.949, 11.024], [10.273, 3.607, 22.85], [5.452, 7.175, 15.257], [10.129, 7.831, 19.025], [10.271, 10.297, 21.324], [5.021, 9.179, 21.037], [5.274, 9.804, 17.553], [3.236, 9.702, 16.864], [5.02, 6.457, 20.838], [5.022, 3.928, 21.028], [6.769, 3.608, 22.847], [1.834, 3.093, 17.804], [8.521, 9.182, 21.031], [3.338, 4.385, 17.32], [6.771, 5.046, 21.318], [10.274, 6.413, 22.789], [10.269, 1.164, 22.801], [6.896, 2.323, 18.426], [1.52, 9.178, 21.032], [10.366, 5.212, 19.076], [3.043, 5.512, 19.003], [1.52, 7.705, 22.421], [3.828, 1.213, 16.774], [2.702, 1.817, 15.059], [8.522, 3.932, 21.035], [10.117, 2.511, 18.865], [1.82, 8.277, 17.632], [8.523, 4.87, 17.319], [5.057, 1.216, 18.558], [5.029, 1.206, 20.84], [8.521, 6.46, 20.835], [3.268, 8.853, 22.852], [6.919, 5.204, 19.214], [10.065, 4.905, 15.122], [1.293, 0.234, 17.147], [6.562, 4.172, 17.552], [1.521, 2.458, 22.426], [8.54, 6.464, 18.728], [5.02, 7.706, 22.424], [1.328, 5.495, 16.939], [10.312, 0.02, 19.168], [10.273, 5.044, 21.318], [3.272, 6.411, 22.793], [1.526, 6.455, 20.835], [10.269, 8.855, 22.848], [3.271, 10.292, 21.323], [10.394, 9.216, 17.465], [6.77, 6.414, 22.792], [6.771, 8.856, 22.85], [8.522, 1.212, 20.84], [1.433, 1.359, 18.777], [1.523, 3.925, 21.031], [9.824, 9.608, 15.447], [3.272, 3.605, 22.848], [3.272, 5.043, 21.318], [8.52, 7.71, 22.42], [5.023, 2.46, 22.422], [3.274, 1.163, 22.793], [8.526, 1.208, 18.692], [1.517, 1.205, 20.843], [6.772, 10.448, 19.202], [6.933, 8.536, 16.024], [6.771, 10.298, 21.325], [10.286, 3.775, 17.333], [9.692, 7.293, 16.657], [5.341, 5.523, 16.478], [8.522, 2.459, 22.427], [3.233, 0.295, 19.126], [2.67, 10.268, 15.013], [6.776, 1.165, 22.8], [4.694, 3.292, 18.203], [0.818, 2.74, 15.292], [1.367, 6.654, 18.805], [0.3, 6.373, 15.757], [7.11, 7.82, 18.481], [3.88, 6.109, 13.944], [6.686, 3.209, 15.669], [3.61, 3.572, 15.498], [5.267, 4.044, 13.693], [1.479, 9.332, 13.259], [1.446, 7.055, 14.634], [8.089, 9.676, 15.162], [8.956, 2.24, 16.655], [3.982, 8.172, 15.828]]}, "structure_after_r2SCAN": {"cell_angstrom": [10.5, 10.5, 28.0], "elements": "O O O O O O Si Si O Si Si O Si Si O O O Si O O O O O Si O Si O O O O O O Si O O Si Si Si O Si O O O O Si O O O Si O O Si Si Si O Si O O O Si O Si O O O Si O O O Si O O O Hf O Hf O O Hf O O O O O Hf Hf O O O O O O Hf O Hf O O O O Hf O O O O O O Hf Hf Hf Hf O O Hf O O O Hf Hf O O O Hf O O O Hf Hf Hf O Hf O O O Hf Hf O O Hf O O O O O Hf Ge O O O O La La O Ge O O", "tags": "01001011010111000000111110000110010111011001010100001110001000111111111121122112221212221211211211112221111212112222212221212222212112111211211111111111111", "positions_angstrom": [[6.141, 8.973, 7.444], [7.66, 9.589, 13.37], [9.391, 1.949, 9.204], [10.166, 5.298, 6.398], [0.964, 7.617, 9.913], [6.963, 2.756, 8.556], [8.181, 3.332, 9.527], [8.602, 9.243, 12.084], [1.742, 6.793, 5.626], [4.041, 9.33, 10.77], [8.683, 5.002, 7.004], [7.057, 0.608, 15.5], [8.357, 3.229, 12.595], [6.696, 9.24, 17.704], [5.403, 3.307, 6.598], [3.148, 7.397, 7.802], [1.824, 9.548, 8.127], [3.17, 6.574, 6.398], [3.683, 3.306, 8.576], [4.172, 9.455, 9.193], [3.188, 0.09, 11.412], [9.948, 3.655, 12.707], [7.742, 8.096, 11.318], [3.338, 3.892, 10.068], [5.623, 6.675, 10.768], [0.199, 6.823, 6.148], [8.494, 9.266, 6.72], [4.538, 7.1, 5.67], [6.724, 8.22, 5.148], [2.647, 2.718, 10.947], [1.538, 1.288, 12.998], [7.877, 6.436, 6.782], [0.592, 8.653, 8.714], [2.534, 5.345, 10.047], [10.077, 9.801, 9.197], [9.027, 0.457, 9.662], [2.114, 6.796, 10.658], [2.222, 6.021, 13.581], [7.638, 0.006, 8.958], [6.249, 7.742, 11.81], [8.239, 9.927, 17.454], [3.407, 5.007, 6.65], [8.854, 4.558, 8.577], [1.707, 4.501, 13.655], [5.357, 8.448, 6.087], [7.261, 4.305, 13.056], [4.016, 9.436, 6.429], [3.882, 2.0, 13.25], [8.147, 7.855, 5.938], [7.968, 3.675, 6.318], [6.979, 1.038, 6.611], [7.304, 10.127, 7.432], [2.831, 1.568, 12.07], [5.856, 5.25, 10.041], [5.376, 9.131, 11.618], [4.506, 4.257, 7.565], [0.11, 7.644, 7.55], [5.345, 5.358, 8.478], [6.111, 7.215, 13.342], [3.329, 9.028, 7.877], [9.567, 7.525, 5.17], [6.842, 2.643, 6.946], [8.151, 2.684, 11.115], [8.854, 0.099, 11.25], [1.631, 6.551, 12.184], [7.719, 2.066, 15.315], [4.736, 4.256, 10.85], [8.329, 2.103, 13.824], [7.28, 4.677, 10.254], [0.284, 3.826, 14.044], [9.989, 8.622, 12.57], [3.16, 7.998, 11.059], [10.13, 3.621, 22.716], [5.347, 7.136, 15.185], [9.993, 7.825, 18.89], [10.128, 10.312, 21.191], [4.879, 9.193, 20.904], [5.152, 9.808, 17.419], [3.12, 9.665, 16.747], [4.878, 6.471, 20.704], [4.879, 3.942, 20.894], [6.626, 3.622, 22.714], [1.709, 3.096, 17.694], [8.378, 9.197, 20.898], [3.223, 4.39, 17.204], [6.628, 5.06, 21.184], [10.131, 6.428, 22.656], [10.126, 1.178, 22.668], [6.763, 2.306, 18.302], [1.377, 9.192, 20.899], [10.223, 5.213, 18.961], [2.904, 5.516, 18.888], [1.378, 7.719, 22.288], [3.692, 1.192, 16.668], [2.569, 1.786, 14.978], [8.379, 3.946, 20.902], [9.986, 2.503, 18.737], [1.687, 8.27, 17.508], [8.391, 4.858, 17.193], [4.915, 1.211, 18.428], [4.886, 1.22, 20.707], [8.378, 6.474, 20.702], [3.125, 8.868, 22.718], [6.787, 5.197, 19.088], [9.91, 4.898, 14.977], [1.172, 0.236, 17.01], [6.438, 4.146, 17.442], [1.378, 2.472, 22.293], [8.404, 6.461, 18.589], [4.878, 7.721, 22.291], [1.173, 5.479, 16.817], [10.186, 0.022, 19.034], [10.13, 5.058, 21.185], [3.129, 6.425, 22.66], [1.383, 6.469, 20.702], [10.127, 8.869, 22.715], [3.128, 10.306, 21.19], [10.274, 9.215, 17.334], [6.628, 6.428, 22.659], [6.629, 8.87, 22.717], [8.379, 1.226, 20.707], [1.307, 1.356, 18.639], [1.38, 3.939, 20.898], [9.693, 9.615, 15.358], [3.13, 3.619, 22.715], [3.129, 5.058, 21.185], [8.378, 7.724, 22.286], [4.88, 2.474, 22.289], [3.131, 1.177, 22.659], [8.396, 1.2, 18.56], [1.374, 1.219, 20.71], [6.631, 10.439, 19.077], [6.81, 8.519, 15.927], [6.629, 10.312, 21.192], [10.158, 3.762, 17.21], [9.543, 7.284, 16.528], [5.2, 5.473, 16.381], [8.379, 2.474, 22.293], [3.094, 0.279, 19.01], [2.569, 10.215, 14.897], [6.633, 1.179, 22.667], [4.552, 3.272, 18.091], [0.674, 2.735, 15.189], [1.224, 6.647, 18.674], [0.141, 6.354, 15.628], [6.963, 7.809, 18.367], [3.782, 6.091, 13.888], [6.564, 3.174, 15.566], [3.457, 3.548, 15.405], [5.168, 4.014, 13.622], [1.409, 9.321, 13.096], [1.343, 7.046, 14.57], [7.964, 9.649, 15.063], [8.828, 2.216, 16.543], [3.878, 8.112, 15.773]]}, "run_times": ["melt and quench of 2 cells with the learned potential PET-MAD, 64 runs (155 atoms): 2,180 to 5,433 s each on 4 vCPUs (AMD EPYC, Intel Xeon).", "r²SCAN relaxation, 128 runs (155 atoms): 104 to 811 s each on 16 vCPUs (AMD EPYC, Intel Xeon).", "HSE06 single point, 4 runs (155 atoms): 494 to 588 s each on 16 vCPUs (AMD EPYC)."]}